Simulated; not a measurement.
{"formula": "Cs2SiO2(OH)2", "space_group": "P-1", "property": "spin–orbit splittings at the band edges", "method": {"name": "r²SCAN with spin–orbit coupling", "program": "dft", "known_error": "In our tests on 11 semiconductors with no atom heavier than tellurium, r²SCAN's split-off energies were typically 5% under the measured ones (in Carrier and Wei, arXiv:cond-mat/0403409), while its gaps are usually too narrow, and its spin splittings have had only one test against measurement (Sakano et al., arXiv:1205.3005)."}, "notes": ["The bands, and so the gap, were made self-consistent with spin–orbit coupling, with no atom moved.", "The crystal has an inversion, which with time reversal keeps every level twofold, so no band's spins are split.", "Coordinates of k are in the reciprocal axes of the conventional cell.", "The remaining notes are on the crystal's structure and ground state.", "The gap in r²SCAN is typically 20 to 30% too narrow, by our tests."], "values": {"r²SCAN_gap_without_the_coupling_eV": 4.64, "r²SCAN_gap_with_the_coupling_eV": 4.65, "valence_top_at": "zone-boundary point k = (0, 0, 0.5)", "conduction_bottom_at": "Γ", "valence_spin_splitting_meV": 0, "valence_spin_splitting_coefficient_α_eV_Å": 0, "conduction_spin_splitting_meV": 0, "conduction_spin_splitting_coefficient_α_eV_Å": 0}, "structure": {"cell": {"a": 6.323, "b": 6.294, "c": 8.463, "alpha": 75.02, "beta": 70.38, "gamma": 80.32}, "sites": [["Cs", "2i", 0.173, 0.1957, 0.3177], ["Cs", "2i", 0.2178, 0.7738, 0.0388], ["H", "2i", 0.2362, 0.4787, 0.526], ["H", "2i", 0.3879, 0.7174, 0.5722], ["Si", "2i", 0.3805, 0.3845, 0.7334], ["O", "2i", 0.1954, 0.3636, 0.6337], ["O", "2i", 0.288, 0.288, 0.9348], ["O", "2i", 0.3694, 0.7083, 0.367], ["O", "2i", 0.3748, 0.6644, 0.6957]], "relaxed_in": "r²SCAN", "starting_structure": "a calculated one from the Materials Project"}, "ground_state": {"method": "r²SCAN", "program": "dft", "energy_above_hull_meV_per_atom": 47, "magnetic_order": "none"}, "notes_on_the_results": {"notes": ["Without the coupling, neither edge is a threefold level that lies clear of the other bands, so no split-off energy is given."]}, "run_times": {"this_property": ["r²SCAN+SOC single point with band energies (18 atoms, 40 k-points, with a search for the band edges over many further k-points): 33 s on 16 vCPUs (Intel Xeon)."]}}